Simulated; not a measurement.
{"material": "amorphous Sn₃₉Zn₃₉Ga₂₂ oxide", "nominal_atomic_percent": {"Ga": 8.8, "O": 60.0, "Sn": 15.6, "Zn": 15.6}, "how_its_cells_were_made": "The learned potential PET-MAD-S 1.6 cooled 6 melts of about 102 atoms (starting temperature 3200 to 3800 K) at 70 to 83 K/ps, with its pressure corrected to DFT's, to 45% of their starting temperature, and then to 300 K in a few ps. VASP, in r²SCAN+rVV10 without spin, then relaxed each glass's atoms and volume at 0 K. Springs kept the hot anions from pairing. So fast a quench leaves more disorder than a real glass has, and the composition may really crystallise or unmix.", "cell": "Number 4 of 6. One cell's values scatter about the glass's.", "atoms_in_the_cell": {"Ga": 10, "O": 63, "Sn": 16, "Zn": 16}, "structure": {"method": "A learned potential's quench, last relaxed in r²SCAN+rVV10 by our DFT code.", "cubic_cell_side_angstrom": 10.82, "positions_angstrom": {"Ga": [[4.5, 9.39, 1.18], [8.45, 4.06, 2.29], [1.36, 8.96, 0.03], [3.35, 10.43, 8.85], [0.55, 4.01, 2.35], [2.03, 3.01, 4.61], [8.98, 8.88, 9.94], [6.81, 3.76, 10.6], [1.42, 0.39, 5.91], [0.6, 8.88, 7.94]], "O": [[7.49, 4.14, 3.86], [2.76, 8.6, 1.43], [9.88, 3.06, 3.22], [1.86, 2.33, 6.55], [4.5, 4.31, 7.92], [9.62, 2.52, 6.95], [8.65, 0.53, 1.92], [4.38, 9.4, 9.97], [5.11, 4.34, 0.35], [0.0, 7.95, 6.46], [0.54, 7.41, 0.79], [7.56, 6.5, 6.25], [3.68, 0.19, 1.9], [6.1, 9.69, 2.24], [5.91, 1.21, 0.78], [7.62, 0.67, 7.05], [7.1, 3.72, 6.47], [3.32, 6.13, 10.21], [3.23, 2.61, 0.18], [1.48, 7.81, 9.26], [7.55, 9.84, 10.42], [1.22, 4.67, 4.06], [6.6, 0.82, 4.08], [6.46, 2.29, 9.4], [9.54, 6.45, 4.31], [8.98, 1.47, 9.48], [0.63, 2.49, 9.21], [0.31, 2.24, 1.14], [7.13, 9.19, 5.13], [1.02, 7.48, 3.39], [2.36, 9.87, 4.99], [3.81, 1.31, 8.58], [4.8, 9.93, 6.93], [6.44, 6.44, 9.12], [0.84, 10.62, 2.07], [4.21, 7.32, 7.66], [1.77, 4.87, 8.43], [9.03, 7.56, 8.66], [8.24, 2.9, 0.77], [9.93, 5.19, 1.88], [2.29, 2.73, 2.69], [5.46, 5.5, 5.28], [10.59, 9.67, 9.6], [3.95, 5.7, 2.58], [2.31, 9.62, 7.56], [8.76, 7.51, 0.42], [0.08, 10.72, 7.12], [5.37, 7.67, 0.69], [2.0, 10.68, 10.3], [5.1, 1.87, 5.88], [2.43, 6.69, 5.82], [10.46, 5.01, 6.41], [10.25, 5.08, 9.9], [7.46, 5.24, 0.79], [7.9, 4.29, 9.04], [9.42, 0.1, 4.38], [0.95, 1.43, 4.43], [6.97, 6.92, 2.91], [8.99, 8.81, 2.56], [5.12, 3.0, 2.94], [3.58, 3.84, 5.14], [4.52, 7.93, 4.6], [1.77, 4.92, 1.13]], "Sn": [[1.23, 5.97, 10.14], [9.96, 7.14, 2.37], [2.08, 1.17, 1.09], [7.85, 2.51, 7.94], [7.75, 0.92, 0.16], [5.75, 3.51, 4.81], [3.5, 8.59, 6.18], [0.55, 6.37, 5.13], [7.8, 10.15, 3.4], [4.77, 7.42, 9.6], [3.7, 3.86, 1.77], [6.42, 7.25, 4.75], [6.09, 0.13, 5.91], [10.34, 1.15, 2.91], [0.46, 3.54, 7.55], [8.4, 6.04, 9.89]], "Zn": [[3.82, 2.62, 7.13], [3.2, 5.66, 7.34], [5.3, 1.05, 2.61], [4.78, 1.6, 10.15], [9.38, 0.71, 6.16], [5.78, 5.99, 1.67], [2.36, 6.75, 1.99], [1.91, 9.39, 3.16], [6.24, 5.34, 7.41], [9.02, 7.5, 6.73], [3.75, 4.23, 9.67], [7.19, 8.29, 1.35], [3.67, 5.79, 4.53], [8.63, 4.81, 5.36], [10.06, 3.1, 10.48], [10.79, 0.73, 8.99]]}}, "density": {"method": "The volume that VASP's r²SCAN+rVV10 gave after the learned potential's quench.", "known_error": "It was 4% from the measured density (root mean square) in 45 oxide glasses and dense films.", "g_per_cm3": 6.1}, "thermal_conductivity": {"method": "Calculated by the harmonic theory of Allen and Feldman, in r²SCAN+rVV10 without spin, by our plane-wave PAW DFT code. That relaxed the cell's atoms again at its volume, to 0.003 eV/Å, and found its force constants by perturbation theory, at 500 eV and Γ. They were interpolated to 4×4×4 wavevectors, with the long-ranged forces of the Born charges. A mode's diffusivity sums its couplings to the others by the heat flux, and we gave that sum's delta function a Gaussian's standard deviation of 0.97 meV, which is four spacings of the lower half of the modes. The modes have Bose–Einstein statistics, and the structure is frozen at every temperature. Anharmonicity, the long free paths of sound waves, any electrons' heat and a film's interfaces are left out.", "known_error": "It usually reads low, and it failed its check on films. For about 55 bulk oxide glasses at room temperature, it gave a median 0.8 of the measured value, and 0.65 to 1.1 for eight in ten. About a quarter of those were measured as diffusivities, which we multiplied by our own heat capacities. For 19 oxide and nitride films the median was 0.8 too, but that range was 0.5 to 1.6, and it predicted the changes between one laboratory's films no better than assuming none. In–Zn and In–Ga–Zn oxides read 0.45 to 0.75, and no oxide of Hf or Zr could be checked. Other temperatures are nearly unchecked, and the cold values can be much lower still, as Si₃N₄'s was at 100 K.", "at_300_k_w_per_m_k": 0.872, "along_x_y_and_z_at_300_k_w_per_m_k": [0.886, 0.902, 0.828], "by_temperature_w_per_m_k": {"100 K": 0.466, "150 K": 0.627, "200 K": 0.739, "250 K": 0.817, "300 K": 0.872, "400 K": 0.939, "500 K": 0.976, "600 K": 0.997}}, "dielectric_response": {"method": "Perturbation theory in r²SCAN+rVV10 by our DFT code, on a shifted 2×2×2 mesh, with the ions' part from the harmonic modes at Γ. One soft mode can dominate that part in a cell.", "known_error": "These weren't themselves checked against measurements. In 356 oxide cells both constants were a median 2% above those of a method in VASP, whose static constant erred by about 25% against measured oxides. That one was 1.6 to 1.8 times too high for five of nine films with much La or Zr, and only 0.4 to 0.6 of the four highest measured constants, those of Nb₂O₅, SrTa₂O₆, LaLuO₃ and a bismuth borate.", "electronic_dielectric_constant": 4.15, "static_dielectric_constant": 14.9, "mean_born_charges_e": {"Ga": 3.05, "O": -2.07, "Sn": 4.05, "Zn": 2.19}}, "run_times": ["r²SCAN+rVV10 relaxation, perturbation theory with a field and Allen–Feldman sums in our DFT code (105 atoms): 736 s on 16 vCPUs (AMD EPYC)."]}